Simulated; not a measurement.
{"formula": "Ba3SeS2", "space_group": "P-3m1", "property": "band gap", "method": {"name": "HSE06, without phonons or spin–orbit coupling, but for the values that name the coupling", "program": "dft", "known_error": "In our tests on 150 semiconductors to which it gave 1 to 4 eV, HSE06 missed the measured gap by 0.3 eV on average, and was up to about 1 eV too narrow in ionic ones."}, "notes": ["In our tests on 16 gaps under 4 eV, HSE06 with the coupling was 0.2 eV narrower than measured on average, and it can be 1 eV narrower in an ionic crystal."], "structure": {"cell": {"a": 4.569, "c": 11.198}, "sites": [["Ba", "1a", 0, 0, 0], ["Ba", "2d", "1/3", "2/3", 0.3261], ["Se", "1b", 0, 0, 0.5], ["S", "2d", "1/3", "2/3", 0.8369]], "relaxed_in": "r²SCAN+rVV10", "starting_structure": "a calculated one from the Open Quantum Materials Database"}, "values": {"band_gap_eV": 2.94, "gap_type": "indirect", "valence_top_at": "Γ", "conduction_bottom_at": "M", "least_direct_gap_eV": 3.12, "least_direct_gap_at": "M", "band_gap_with_spin_orbit_eV": 2.84}, "ground_state": {"method": "r²SCAN+rVV10", "program": "dft", "energy_above_hull_meV_per_atom": 4, "band_gap_eV": 2.37, "magnetic_order": "none"}, "notes_on_the_results": {"notes": ["The gap with spin–orbit coupling is HSE06's, less the 0.10 eV that the coupling takes from the gap in r²SCAN on this structure."]}, "run_times": {"this_property": ["HSE06 single point with band energies (6 atoms, 50 k-points, bands at 2 k-points): 14 s on 16 vCPUs (AMD EPYC).", "r²SCAN single point, 2 runs (6 atoms): 6 s (50 k-points) and 9 s (243 k-points) on 4 vCPUs (AMD EPYC).", "r²SCAN single point with band energies, 2 runs (6 atoms, 50 k-points): 7 s (bands at 20 k-points) and 13 s (bands at 52 k-points) on 4 vCPUs (AMD EPYC).", "r²SCAN+SOC single point with band energies (6 atoms, 50 k-points, with a search for the band edges over many further k-points): 12 s on 16 vCPUs (AMD EPYC).", "Together these used 9.3 vCPU-minutes.", "Of these, the runs added for a study of the band edges with spin–orbit coupling (methods run: r²SCAN, r²SCAN+SOC) used 5.5 vCPU-minutes.", "A calculation may also rest on runs that weren't added for it."]}}